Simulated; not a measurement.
{"series": "Exchange of hydroxide, oxide or water for NH₃, to give Ru(IV) with 1 × ammonia, at a net charge of q", "what_changes": "the net charge q, by protons", "about": "These values are gathered from the members' own records, and the series may have further members that aren't given here. A pair of members is compared in the methods that have both. The methods disagree on it if two put it in opposite orders, each by more than any stated margin, and it's otherwise too close to tell if one is within that margin. Signs are counted likewise. A percentage is null where the mean size is within the margin. Agreement between methods doesn't show that they're right.", "quantities": [{"quantity": "log₁₀ K of exchange, with 12 outer waters", "methods_and_checks": ["Single points in def2-TZVPD and SMD water, with any CCSD(T) in a local approximation (DLPNO) and near its basis limit, on B3LYP-D4's structures and vibrations of the lowest forms that a learned potential proposed, at 25 °C. Any CCSD(T) has ωB97M-V's outer waters. All methods share their arrangements, which scatter by about 6 kJ/mol a solute, so small differences between members may be chance. We found too few measured constants of this sort to check it. As a rough guide, this is the check of our binding constants. Against 553 binding constants that were measured, or follow from measured constants, ωB97M-V's values with 12 outer waters were 2.5 powers of ten off on average (50% of their mean size), with a mean error of +1.8."], "members": [{"member": "q = +2", "note": "[RuO(H₂O)₅]²⁺ + NH₃ ⇌ [RuO(NH₃)(H₂O)₄]²⁺ + H₂O.", "ωB97M-V": 9.0, "PBE0-D3(BJ)": 9.2, "r²SCAN-D4": 8.8}, {"member": "q = 0", "note": "[Ru(OH)₄(H₂O)₂] + NH₃ ⇌ [Ru(NH₃)(OH)₄(H₂O)] + H₂O.", "ωB97M-V": 6.7, "PBE0-D3(BJ)": 6.5, "r²SCAN-D4": 5.9}], "agreement": {"margin": 0.5, "all methods": {"on_each_member's_sign": {"agree": 2, "disagree": 0}, "on_each_pair's_order": {"agree": 1, "disagree": 0}}, "PBE0-D3(BJ) against ωB97M-V": {"on_each_member's_sign": {"agree": 2, "disagree": 0}, "on_each_pair's_order": {"agree": 1, "disagree": 0}, "mean_difference": 0.0, "mean_absolute_difference_as_percent_of_the_mean_size": 2.5, "mean_absolute_difference_in_changes_between_members_as_percent_of_their_mean_size": 17.4}, "r²SCAN-D4 against ωB97M-V": {"on_each_member's_sign": {"agree": 2, "disagree": 0}, "on_each_pair's_order": {"agree": 1, "disagree": 0}, "mean_difference": -0.5, "mean_absolute_difference_as_percent_of_the_mean_size": 6.4, "mean_absolute_difference_in_changes_between_members_as_percent_of_their_mean_size": 26.1}}}, {"quantity": "log₁₀ K of exchange, with no outer waters", "methods_and_checks": ["Single points in def2-TZVPD and SMD water, with any CCSD(T) in a local approximation (DLPNO) and near its basis limit, on B3LYP-D4's structures and vibrations of the lowest forms that a learned potential proposed, at 25 °C. Each species' form was chosen by ωB97M-V, allowing for outer waters, and so needn't be its lowest without them, or in another method. We found too few measured constants of this sort to check it. As a rough guide, this is the check of our binding constants. Against 553 binding constants that were measured, or follow from measured constants, ωB97M-V's values with no outer waters were 9.3 powers of ten off on average (185% of their mean size), with a mean error of +9.3."], "members": [{"member": "q = +2", "note": "[RuO(H₂O)₅]²⁺ + NH₃ ⇌ [RuO(NH₃)(H₂O)₄]²⁺ + H₂O.", "ωB97M-V": 12.3, "PBE0-D3(BJ)": 13.5, "r²SCAN-D4": 12.8, "LC-ωPBE-D3(BJ)": 13.4}, {"member": "q = 0", "note": "[Ru(OH)₄(H₂O)₂] + NH₃ ⇌ [Ru(NH₃)(OH)₄(H₂O)] + H₂O.", "ωB97M-V": 8.1, "PBE0-D3(BJ)": 8.8, "r²SCAN-D4": 8.1, "LC-ωPBE-D3(BJ)": 9.1}], "agreement": {"margin": 0.5, "all methods": {"on_each_member's_sign": {"agree": 2, "disagree": 0}, "on_each_pair's_order": {"agree": 1, "disagree": 0}}, "PBE0-D3(BJ) against ωB97M-V": {"on_each_member's_sign": {"agree": 2, "disagree": 0}, "on_each_pair's_order": {"agree": 1, "disagree": 0}, "mean_difference": 0.95, "mean_absolute_difference_as_percent_of_the_mean_size": 9.3, "mean_absolute_difference_in_changes_between_members_as_percent_of_their_mean_size": 11.9}, "r²SCAN-D4 against ωB97M-V": {"on_each_member's_sign": {"agree": 2, "disagree": 0}, "on_each_pair's_order": {"agree": 1, "disagree": 0}, "mean_difference": 0.25, "mean_absolute_difference_as_percent_of_the_mean_size": 2.5, "mean_absolute_difference_in_changes_between_members_as_percent_of_their_mean_size": 11.9}, "LC-ωPBE-D3(BJ) against ωB97M-V": {"on_each_member's_sign": {"agree": 2, "disagree": 0}, "on_each_pair's_order": {"agree": 1, "disagree": 0}, "mean_difference": 1.05, "mean_absolute_difference_as_percent_of_the_mean_size": 10.3, "mean_absolute_difference_in_changes_between_members_as_percent_of_their_mean_size": 2.4}}}, {"quantity": "the product's shortest bond from the centre to that ligand, in Å", "methods_and_checks": ["B3LYP-D4 in C-PCM water, with no outer waters. Each species' form was chosen by ωB97M-V, allowing for outer waters, and so needn't be its lowest without them, or in another method."], "members": [{"member": "q = +2", "note": "In [RuO(NH₃)(H₂O)₄]²⁺.", "B3LYP-D4": 2.075}, {"member": "q = 0", "note": "In [Ru(NH₃)(OH)₄(H₂O)].", "B3LYP-D4": 2.139}]}]}